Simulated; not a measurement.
{"formula": "LaCe2Rh2Pd2Si4", "space_group": "Immm", "property": "electric field gradients and quadrupole couplings", "method": {"name": "r²SCAN", "program": "our DFT code", "known_error": "In our tests on 74 crystals, none a known magnet or with a U, 83 quadrupole couplings lay typically 10% from the measured ones, but small ones can be far off, and in four salts with nearly degenerate d orbitals Fe's Mössbauer splittings were mostly 1.6 to 3 times too large."}, "notes": ["The gradients are for atoms at rest. Vzz is the tensor's principal value of largest size. A coupling is the size of eQVzz/h, for the isotope's tabulated quadrupole moment Q (Stone, IAEA, INDC(NDS)-0833, 2021). A site's number counts its element's sites in the structure's order.", "Spin–orbit coupling is left out, which can move the gradients at and beside Ce. In our tests it moved some heavy elements' by next to nothing, and Bi's in Bi₂Se₃ by over half.", "The gradient at Pd is what is left of large parts that cancel. In our repeats of gradients over 0.3 × 10²¹ V/m² that passed our other checks, our DFT code's and VASP's sizes differed by over a quarter at 3 of 36 sites of Pd and 12 of 55 of Pt.", "The gradients are those of the magnetic state, whose order, uneven filling of the orbitals or slight distortion can give a site a gradient or an asymmetry that the structure's symmetry forbids. Where it makes a site's atoms differ, the largest is given. An NQR line leaves out the hyperfine field of that order, which would split it.", "The remaining notes are on the crystal's structure and ground state.", "r²SCAN leaves the 4f electron of trivalent Ce at the Fermi level, which can make an insulator a metal. A partly filled 4f shell has several states in r²SCAN, and a calculation can end in one that is up to 0.1 eV per atom above the lowest.", "r²SCAN can give a metal moments that are too large, or that the real one lacks, and can choose the wrong order."], "caution": "Some of these results are doubtful; see the notes after them.", "values": {"sites": {"La": {"Vzz_1e21_V_per_m2": 4.13, "asymmetry": 0.3, "Vzz_axis": "along c", "isotope": "139La", "quadrupole_coupling_size_MHz": 20.6, "highest_NQR_line_MHz": 4.37}, "Ce": {"Vzz_1e21_V_per_m2": null}, "Rh": {"Vzz_1e21_V_per_m2": -1.34, "asymmetry": 0.19}, "Pd": {"Vzz_1e21_V_per_m2": 19.7, "asymmetry": 0.17, "isotope": "105Pd", "quadrupole_coupling_size_MHz": 315, "highest_NQR_line_MHz": 93.9}, "Si1": {"Vzz_1e21_V_per_m2": 1.78, "asymmetry": 0.67}, "Si2": {"Vzz_1e21_V_per_m2": -1.31, "asymmetry": 0.36}}}, "structure": {"cell": {"a": 4.119, "b": 4.223, "c": 24.693}, "sites": [["La", "2a", 0, 0, 0], ["Ce", "4j", 0.5, 0, 0.3531], ["Rh", "4i", 0, 0, 0.2496], ["Pd", "4j", 0.5, 0, 0.101], ["Si", "4i", 0, 0, 0.4509], ["Si", "4j", 0.5, 0, 0.2002]], "relaxed_in": "r²SCAN", "starting_structure": "a calculated one from the Open Quantum Materials Database"}, "ground_state": {"method": "r²SCAN", "program": "our DFT code", "energy_above_hull_meV_per_atom": 2, "magnetic_order": "antiferromagnetic", "kind_of_order_is_decided_in_this_method": false}, "notes_on_the_results": {"notes": ["In 10²¹ V/m², Vzz comes out as +4.73 (asymmetry 0.59) at Ce. That isn't given as a value, since the f shell may be partly filled, and this calculation can't be relied on for which of its orbitals are filled.", "At Rh, Pd, Si1 and Si2, a coarser mesh of k-points may change the gradient by up to a quarter, or by 0.04 × 10²¹ V/m² where it is small.", "The remaining notes are on the crystal's structure and ground state.", "The magnetic order is undecided, since the lowest states are too close to rank with confidence."]}, "run_times": {"this_property": ["Our DFT code, r²SCAN single point with electric field gradients, 2 runs (22 atoms, spin-polarised): 3.1 min (225 k-points) and 7.9 min (480 k-points) on 16 vCPUs (Intel Xeon)."]}}